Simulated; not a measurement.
{"formula": "KCdCl3", "space_group": "Pnma", "property": "Seebeck coefficient against doping and temperature", "of": {"carriers": "electrons"}, "method": {"name": "Boltzmann equation at a constant relaxation time, on HSE06's bands with spin–orbit coupling, as our own script fitted them to its levels and r²SCAN's", "program": "The DFT code and BoltzTraP2 26.3.1", "known_error": "In our only tests with gaps over 1 eV in r²SCAN, on three oxides and TiCoSb, whose gaps reach 2.2 eV, it fell short of all 14 measured coefficients, typically by a third. Our checks add no k-points between the lines that a note describes, so a value can occasionally be off by several times what they show, above all where many bands cross near an edge, as in a supercell."}, "notes": ["Each mass is that of one parabolic band with as many electrons and the same conductivity or Seebeck coefficient.", "The values without an axis are for grains of all orientations side by side.", "While one sign of carrier conducts, the coefficient depends on how the relaxation time changes with energy, and not on its length. The second set of values has scattering in proportion to the density of states, which in doped crystals missed measurements by more, nearly always falling short, and sometimes had the wrong sign.", "The highest power factor is sought among the dopings of 10¹⁷ to 10²¹ per cm³ that give the coefficient the carriers' own sign, and leave the Fermi level within 0.5 eV of the gap.", "Doping only moves the Fermi level in the static crystal's bands, which is crude at 10²¹ per cm³. Phonon drag and polarons are left out, and whether the crystal can be so doped or so heated isn't calculated.", "The remaining notes are on the crystal's structure and ground state.", "The gap of a halide in r²SCAN+rVV10 is typically 25 to 35% too narrow, by our tests."], "caution": "Some of these results are doubtful; see the notes after them.", "values": {"net_doping_per_cm3": [1e+18, 1e+19, 1e+20, 1e+21], "seebeck_coefficient_microvolt_per_K": {"300 K": [-381, -193, -59, null], "600 K": [-472, -278, -110, null], "900 K": [-527, -331, -151, null]}, "seebeck_coefficient_with_scattering_by_density_of_states_microvolt_per_K": {"300 K": [-335, -151, -34, null], "600 K": [-422, -229, -70, null], "900 K": [-473, -277, -102, null]}, "seebeck_coefficient_by_axis_microvolt_per_K": {"a": {"300 K": [-381, -192, -58, null], "600 K": [-471, -276, -108, null], "900 K": [-525, -328, -148, null]}, "b": {"300 K": [-382, -194, -60, null], "600 K": [-474, -279, -112, null], "900 K": [-529, -333, -154, null]}, "c": {"300 K": [-381, -192, -58, null], "600 K": [-472, -277, -111, null], "900 K": [-526, -330, -150, null]}}, "conductivity_over_relaxation_time_1e18_per_ohm_m_s": {"300 K": [0.066, 0.65, 6.0, null], "600 K": [0.063, 0.63, 5.9, null], "900 K": [0.06, 0.6, 5.6, null]}, "conductivity_over_relaxation_time_by_axis_1e18_per_ohm_m_s": {"a": {"300 K": [0.06, 0.59, 5.4, null], "600 K": [0.057, 0.56, 5.2, null], "900 K": [0.054, 0.53, 5.0, null]}, "b": {"300 K": [0.076, 0.76, 7.1, null], "600 K": [0.073, 0.73, 6.9, null], "900 K": [0.07, 0.7, 6.7, null]}, "c": {"300 K": [0.062, 0.61, 5.6, null], "600 K": [0.059, 0.58, 5.4, null], "900 K": [0.056, 0.55, 5.2, null]}}, "fermi_level_above_the_conduction_band_bottom_eV": {"300 K": [-0.05, 0.02, 0.17, null], "600 K": [-0.15, -0.03, 0.16, null], "900 K": [-0.28, -0.1, 0.14, null]}, "conductivity_mass_in_electron_masses": {"300 K": [0.43, 0.43, 0.47, null], "600 K": [0.45, 0.45, 0.48, null], "900 K": [0.47, 0.47, 0.5, null]}, "seebeck_mass_in_electron_masses": {"300 K": [0.42, 0.42, 0.43, null], "600 K": [0.42, 0.43, 0.44, null], "900 K": [0.43, 0.43, 0.44, null]}, "highest_power_factor_over_relaxation_time_1e10_W_per_m_K2_s": {"300 K": 2.7, "600 K": 7.3, "900 K": 13}, "doping_at_that_power_factor_per_cm3": {"300 K": 2e+19, "600 K": 7e+19, "900 K": 1e+20}, "seebeck_coefficient_at_that_power_factor_microvolt_per_K": {"300 K": -133, "600 K": -134, "900 K": -141}, "gap_of_these_bands_eV": 5.06}, "structure": {"cell": {"a": 8.687, "b": 3.985, "c": 14.473}, "sites": [["K", "4c", 0.0766, 0.25, 0.1771], ["Cd", "4c", 0.3282, 0.25, 0.9441], ["Cl", "4c", 0.2034, 0.25, 0.7873], ["Cl", "4c", 0.3372, 0.25, 0.5104], ["Cl", "4c", 0.4776, 0.25, 0.1043]], "relaxed_in": "r²SCAN+rVV10", "starting_structure": "a calculated one from the Materials Project"}, "ground_state": {"method": "r²SCAN+rVV10", "program": "dft", "energy_above_hull_meV_per_atom": 0, "magnetic_order": "none"}, "notes_on_the_results": {"notes": ["The bands are r²SCAN's, corrected by a fit to HSE06's own levels at 36 k-points. Near the edges the fit misses a point that is left out of it by about 4 meV, on average.", "The bands have a gap of 5.06 eV, against a gap of 4.32 eV in r²SCAN with spin–orbit coupling.", "The sums count the calculated bands' states within 1.2 eV of the band edges, with BoltzTraP2's limit on the Fermi function's argument (fd._FD_XMAX) set to 60. For the second set, our script finds the mean squared velocity at each energy in bins of 0.005 meV, on up to eight randomly shifted k-meshes.", "BoltzTraP2 interpolated the bands from 540 k-points that symmetry leaves distinct, and misses further points near the edges by about 3 meV. The crystal's lattice planes lie up to 14.5 Å apart, so each k-point near a band edge was put on a line of 16 across the zone, at right angles to those planes. As a check, the sums were repeated with lines of half as many, and with a Fourier series that is smoother from one line to the next, each time with other random shifts. That changes the given tables of Seebeck coefficients and conductivities by 2% or less, with a coefficient's size taken as at least 86 μV/K and at most 500.", "A null Seebeck coefficient at one doping is where the Fermi level would lie over 0.5 eV beyond the gap, which wasn't calculated."]}, "run_times": {"this_property": ["r²SCAN single point, 2 runs (20 atoms): 17 s (20 k-points) and 27 s (84 k-points) on 4 vCPUs (AMD EPYC).", "r²SCAN single point with band energies (20 atoms, 20 k-points, bands at 45 k-points): 12 s on 16 vCPUs (AMD EPYC).", "r²SCAN single point with band energies, 2 runs (20 atoms, 20 k-points): 19 s (bands at 15 k-points) and 20 s (bands at 17 k-points) on 4 vCPUs (AMD EPYC).", "r²SCAN+SOC single point with band energies, 6 runs (20 atoms, 20 k-points): from 10 s (bands at 6 k-points) to 85 s (bands at 24 k-points) on 16 vCPUs, summing to 3.9 min.", "Gaussian-process model of a hybrid's correction to the bands, 3 runs: 2 s each on 4 vCPUs (AMD EPYC), summing to 6 s.", "HSE06+SOC single point with band energies, 4 runs (20 atoms, 10 k-points, light settings): from 2.1 min (bands at 6 k-points) to 3.5 min (bands at 9 k-points) on 32 vCPUs (Intel Xeon), summing to 11 min.", "r²SCAN+SOC single point with band energies, 6 runs (20 atoms, 20 k-points): from 85 s to 2.9 min (both of those: bands at 68 k-points) on 16 vCPUs (Intel Xeon), summing to 15 min.", "BoltzTraP2, band interpolation and Boltzmann transport, 3 runs (20 atoms, 27 bands): from 16 s (294 irreducible k-points) to 19 s (540 irreducible k-points) on 4 vCPUs (AMD EPYC), summing to 52 s.", "Together these used 11 vCPU-hours."]}}